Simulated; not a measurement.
{"formula": "TaRh6Be5", "space_group": "Immm", "property": "electric field gradients and quadrupole couplings", "method": {"name": "r²SCAN", "program": "dft", "known_error": "In our tests on 74 crystals, 83 quadrupole couplings of various elements lay typically 10% from the measured ones, and within 25% four times in five, though small ones can be far off."}, "notes": ["The gradients are for atoms at rest. Vzz is the tensor's principal value of largest size. A coupling is the size of eQVzz/h, for the isotope's tabulated quadrupole moment Q (Stone, IAEA, INDC(NDS)-0833, 2021). A site's number counts its element's sites in the structure's order.", "Spin–orbit coupling is left out, which can move the gradients at and beside Ta. In our tests it moved some heavy elements' by next to nothing, and Bi's in Bi₂Se₃ by over half."], "caution": "Some of these results are doubtful; see the notes after them.", "structure": {"cell": {"a": 4.048, "b": 5.726, "c": 12.021}, "sites": [["Ta", "2a", 0, 0, 0], ["Rh", "4h", 0, 0.2311, 0.5], ["Rh", "8l", 0, 0.2593, 0.1717], ["Be", "2d", 0.5, 0, 0.5], ["Be", "4i", 0, 0, 0.3285], ["Be", "4j", 0.5, 0, 0.1609]], "relaxed_in": "r²SCAN", "starting_structure": "a calculated one from the Alexandria database"}, "values": {"sites": {"Ta": {"Vzz_1e21_V_per_m2": -1.27, "asymmetry": 0.92, "isotope": "181Ta", "quadrupole_coupling_size_MHz": 97.0, "highest_NQR_line_MHz": 18.9}, "Rh1": {"Vzz_1e21_V_per_m2": 3.31, "asymmetry": 0.72}, "Rh2": {"Vzz_1e21_V_per_m2": 3.82, "asymmetry": 0.32}, "Be1": {"Vzz_1e21_V_per_m2": -0.05, "asymmetry": 0.61, "Vzz_axis": "along b", "isotope": "9Be", "quadrupole_coupling_size_MHz": 0.07, "highest_NQR_line_MHz": 0.037}, "Be2": {"Vzz_1e21_V_per_m2": -0.03}, "Be3": {"Vzz_1e21_V_per_m2": 0.04}}}, "ground_state": {"method": "r²SCAN", "program": "dft", "energy_above_hull_meV_per_atom": 0, "magnetic_order": "none"}, "notes_on_the_results": {"notes": ["At Ta, Rh1 and Rh2, a coarser mesh of k-points may change the gradient by up to a quarter, or by 0.04 × 10²¹ V/m² where it is small.", "At Be2 the asymmetry comes out as 0.18, with Vzz along c, and 9Be's coupling and highest NQR line as 0.04 and 0.02 MHz. Only Vzz is given as a value, and it shows only that the gradient is near zero, since in a metal so small a one may be mostly the k-mesh's noise.", "At Be3 the asymmetry comes out as 0.17, with Vzz along b, and 9Be's coupling and highest NQR line as 0.045 and 0.023 MHz. Only Vzz is given as a value, and it shows only that the gradient is near zero, since in a metal so small a one may be mostly the k-mesh's noise.", "Where the asymmetry is near 1, Vzz's sign and axis say little."]}, "run_times": {"this_property": ["r²SCAN single point with electric field gradients (12 atoms, 1,536 k-points): 31 s on 16 vCPUs (Intel Xeon).", "r²SCAN single point with electric field gradients (12 atoms, 576 k-points): 20 s on 4 vCPUs (Intel Xeon).", "Together these used 9.6 vCPU-minutes."]}}